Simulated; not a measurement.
{"formula": "V2O3F", "space_group": "Cmcm", "property": "refractive index and optical absorption", "method": {"name": "r²SCAN+U by independent particles, moved to HSE06's gap, without excitons, local fields, phonons or spin–orbit coupling", "program": "dft", "known_error": "We have no test on magnets, and in our tests on 54 other crystals with direct gaps over 1.2 eV, it missed the refractive index measured below the gap by 3% on average."}, "notes": ["HSE06 can hold up moments and open a false gap in a compound that is really a metal, as many with one d electron or a mixed valence are.", "The onsets share the error of HSE06's gap. In our tests on seven magnetic oxides of Ti or V, HSE06's gap was 0.9 to 2.2 eV wider than the measured one.", "Coordinates of k are in the reciprocal axes of the conventional cell.", "The remaining notes are on the crystal's structure and ground state.", "In our tests on oxides, the gap in r²SCAN with a U missed measured ones by 0.5 eV on average, and was about as often too wide as too narrow.", "r²SCAN+U can choose the wrong magnetic order, or give one to a crystal that really has none."], "caution": "Some of these results are doubtful; see the notes after them.", "structure": {"cell": {"a": 6.283, "b": 6.788, "c": 11.882}, "sites": [["V", "4a", 0, 0, 0], ["V", "4c", 0, 0.0049, 0.25], ["V", "8f", 0, 0.4526, 0.1249], ["O", "8e", 0.3062, 0, 0], ["O", "8f", 0, 0.196, 0.1257], ["O", "8g", 0.1939, 0.4972, 0.25], ["F", "8f", 0, 0.1978, 0.624]], "relaxed_in": "r²SCAN+U (U = 1 eV on V)", "starting_structure": "a calculated one from the Materials Project"}, "values": {"refractive_index_at_long_wavelengths": 2.49, "electronic_permittivity": 6.21, "refractive_index_at_589_nm": 3.18, "refractive_index_at_589_nm_by_polarisation": {"along a": 3.37, "along b": 2.99, "along c": 3.16}, "birefringence_at_long_wavelengths": 0.204, "birefringence_at_589_nm": 0.375, "abbe_number": null, "onset_of_direct_absorption_at_1_per_μm_eV": 2.07, "onset_above_band_gap_eV": 0.08, "onset_of_direct_absorption_at_10_per_μm_eV": 2.24, "direct_absorption_at_589_nm_per_μm": 1.8, "efficiency_of_an_ideal_solar_cell_0.5_μm_thick_by_direct_absorption_percent": 20.1}, "ground_state": {"method": "r²SCAN+U", "program": "dft", "energy_above_hull_meV_per_atom": 3, "magnetic_order": "ferromagnetic"}, "notes_on_the_results": {"notes": ["Every transition is moved up by 1.34 eV, which makes the least direct gap 2.05 eV, as in HSE06. The band gap in HSE06 is 1.99 eV, and without phonons nothing is absorbed between the two.", "The transition across r²SCAN+U's least direct gap, at a point near k = (0.39, 0, 0), is weak: its Kane energy 2|p|²/m is 0.12 eV, as a mean over polarisations (0.00 along a, 0.11 along b and 0.24 along c). That is summed over the 2 transitions within about 0.03 eV of the lowest. No transition at that point up to 3.0 eV higher has a mean Kane energy of 1 eV.", "Some polarisation reaches 1 per μm at 2.06 eV, and at 2.19 eV all of them do, a spread of 0.13 eV. By axis, it is first reached at 2.19 eV along a, 2.07 eV along b and 2.06 eV along c.", "Up to 9 eV, the mean ε₂, smoothed by 0.1 eV, has peaks of 7.9 at 2.7 eV, 4.8 at 5.7 eV and 4.9 at 6.5 eV.", "Light of 589 nm lies above the direct gap, so the index there is the real part of a complex one, which we haven't tested and which can change fast with the wavelength. The mean index rises by 0.3869 from 656 to 486 nm, for an Abbe number of 5.6, which doesn't count, since the crystal absorbs at or near those wavelengths.", "Sunlight (AM1.5G) offers 14.7 mA/cm² above the band gap of 1.99 eV, of which a film 500 nm thick on a mirror, with no reflection at its front, absorbs 12.9 by direct transitions. With only the radiative loss of a perfect absorber with that gap, a film's efficiency would be 20.1%. That is as uncertain as the absorption near the edge.", "The shift exceeds the gap that it corrects, so the strength of the absorption near the edge is uncertain. Where that absorption is strong, the index is uncertain too, even at long wavelengths. In a magnet one shift for all transitions is crude, and those within an ion's own shell, which colour many such crystals, are missing."]}, "run_times": {"this_property": ["HSE06 single point with band energies (24 atoms, 30 k-points, bands at 7 k-points, spin-polarised): 71 s on 16 vCPUs (AMD EPYC).", "r²SCAN+U single point with independent-particle optics (24 atoms, 144 k-points, 209 bands, k·p interpolation between the k-points, spin-polarised): 78 s on 16 vCPUs (AMD EPYC).", "r²SCAN+U single point with independent-particle optics (24 atoms, 144 k-points, 1 k-point for the optics, 70 empty bands, spin-polarised): 57 s on 16 vCPUs (AMD EPYC).", "Together these used 55 vCPU-minutes."]}}